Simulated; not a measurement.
{"formula": "Ba2ZnF7", "space_group": "C2/c", "property": "band gap", "method": {"name": "HSE06, without phonons or spin–orbit coupling", "program": "dft", "known_error": "In our tests HSE06 and r²SCAN disagreed on which magnets are half-metals, as on Co₂MnSi and Co₂FeSi, and we have no test of one spin's gap against measurement."}, "notes": ["HSE06 exaggerates a metal's splitting of the spins, and can make a half-metal of one that really has no such gap, or no moments.", "The calculation keeps the crystal's symmetry, so it could miss a gap that needs orbitals or charges to order, or atoms to pair.", "The remaining notes are on the crystal's structure and ground state.", "Without a U, r²SCAN can turn an insulating oxide or halide with moments into a metal.", "r²SCAN can give a metal moments that are too large, or that the real one lacks, and can choose the wrong order."], "values": {"band_gap_eV": 0.0, "gap_of_one_spin_eV": 8.1, "sizes_of_the_largest_moments_within_atomic_spheres_μB": {"Zn": 0.2, "F": 0.15}}, "structure": {"cell": {"a": 11.606, "b": 9.198, "c": 7.232, "beta": 125.48}, "sites": [["Ba", "8f", 0.1625, 0.1434, 0.1848], ["Zn", "4e", 0, 0.5105, 0.25], ["F", "4e", 0, 0.9696, 0.25], ["F", "8f", 0.0516, 0.3704, 0.4742], ["F", "8f", 0.146, 0.356, 0.9212], ["F", "8f", 0.2357, 0.1092, 0.6057]], "relaxed_in": "r²SCAN", "starting_structure": "a calculated one from the Alexandria database"}, "ground_state": {"method": "r²SCAN", "program": "dft", "energy_above_hull_meV_per_atom": 86, "band_gap_eV": 0.0, "magnetic_order": "ferromagnetic"}, "notes_on_the_results": {"notes": ["The bands touch, cross or nearly do, so any gap is under 0.05 eV.", "The band edges aren't followed once the gap has closed, so how far the bands overlap or have crossed is unknown.", "It is a half-metal in HSE06: the majority spin has a gap of 8.10 eV, with the Fermi level about 0.5 eV above the gap's lower edge.", "In r²SCAN it is a half-metal too."]}, "run_times": {"this_property": ["HSE06 single point with band energies (20 atoms, 45 k-points, bands at 14 k-points, spin-polarised): 1.7 min on 16 vCPUs (AMD EPYC)."]}}